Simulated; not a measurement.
{"formula": "W2RuB2", "space_group": "Immm", "property": "optical response and colour of a metal", "method": {"name": "r²SCAN", "program": "dft", "known_error": "In our tests on 21 metals, its reflectance near 633 nm missed the measured one by 4 percentage points in the median, but by 19 to 28 in copper, TiN and AuAl₂, and in an earlier test by 38 in VN."}, "notes": ["The spectrum is that of independent particles, without local fields or spin–orbit coupling. The free electrons' damping isn't calculated, but taken as 0.1 eV. The transitions between bands are smeared by 0.1 eV, and their lifetimes, which would smooth peaks and dips, are left out.", "A reflectance is a flat surface's at normal incidence, and the colour is that of its mirror reflection in daylight. They and ε are means over polarisations. The film is free-standing and has that mean ε, and the sunlight is AM1.5G. The sphere is far smaller than the wavelength, and a value for a range is a mean over photon energy.", "These are the figures of the magnetic order that is given, and can change much with that order. The plasma energy and colour can be far off if the moments are false.", "The lowest plasmon is taken as the first energy at which ε₁ rises through zero with an ε₂ under 2, or under 5 if that zero is sharp."], "caution": "The crystal's structure or ground state is in some doubt; see the notes after the results.", "structure": {"cell": {"a": 3.118, "b": 4.808, "c": 7.432}, "sites": [["W", "4i", 0, 0, 0.304], ["Ru", "2b", 0, 0.5, 0.5], ["B", "4g", 0, 0.3154, 0]], "relaxed_in": "r²SCAN", "starting_structure": "a calculated one from the Alexandria database"}, "values": {"unscreened_plasma_energy_of_free_electrons_eV": 4.62, "least_unscreened_plasma_energy_over_polarisations_eV": 3.37, "polarisation_of_plasmon_and_onset": "along b", "lowest_plasmon_eV": null, "interband_onset_eV": null, "reflectance_percent": {"450 nm": 57, "550 nm": 60, "633 nm": 61, "650 nm": 61}, "permittivity_at_633_nm": {"ε1": -0.13, "ε2": 32}, "interband_ε2": {"0.5 eV": 74, "0.75 eV": 59, "1 eV": 42, "1.25 eV": 33, "1.5 eV": 34, "2 eV": 31, "3 eV": 17, "5 eV": 14}, "plasmonic_quality_−ε1/ε2_at_633_nm": 0.0, "colour_CIELAB": {"L*": 82, "a*": -1, "b*": 2, "C*": 2}, "sunlight_absorbed_by_an_opaque_piece_percent": 38, "daylight_through_a_10_nm_film_percent": 16, "width_of_hyperbolic_range_eV": 0.0, "absorption_of_a_small_sphere_in_water_um2_per_um3": {"400 to 700 nm": 11, "700 to 1350 nm": 3.6}, "mean_interband_ε2_from_800_to_2500_nm": 47}, "ground_state": {"method": "r²SCAN", "program": "dft", "energy_above_hull_meV_per_atom": 18, "magnetic_order": "antiferromagnetic"}, "notes_on_the_results": {"notes": ["The free electrons' plasma energy is 4.62 eV (4.9 along a, 5.3 along b and 3.4 along c). The plasmon is given for light polarised along b, where the crystal conducts best. That polarisation's ε₁ first rises through zero at 1.53 eV, but with an ε₂ of 37 that is too damped to count as a plasmon. That polarisation has no plasmon up to 24 eV.", "For light polarised along b, the ε₂ of the transitions between bands is already over 1 at 0.3 eV, the lowest energy that is looked at, so no onset is given.", "At 633 nm, by axis, ε is 6.7 + 28i along a, −12 + 36i along b and 4.8 + 32i along c. Depending on the polarisation, it reflects 56% along a, 69% along b and 59% along c, a contrast of 13 points.", "The absorption of a small sphere of it in water has no strong, clear peak between 0.5 and 5 eV, but rises to 36 μm² per μm³ by 5 eV. The sphere's plasmon needs ε₁ near −3.5 and a small ε₂.", "From 4.19 eV to 6.50 eV, ε₁ is negative for one polarisation and positive for another, and that is the widest of several such stretches. But to count as hyperbolic it has to be larger in size than ε₂ in both, and no such range is 0.05 eV wide. Within that stretch it comes nearest at 4.68 eV, where ε is −5.6 + 18i along a, 4.9 + 15i along b and 1.5 + 11i along c.", "The remaining notes are on the crystal's structure and ground state.", "The crystal lies 18 meV per atom above another structure of this formula, one built by analogy with a form of Mo₂RuB₂, in space group Pnnm.", "DFT often gives a metal weak moments that the real one lacks, so this one's may not be real."]}, "run_times": {"this_property": ["r²SCAN single point with independent-particle optics (10 atoms, 1,024 k-points, 512-point k-mesh for the optics, 119 bands, k·p interpolation between the k-points, spin-polarised): 99 s on 16 vCPUs (AMD EPYC)."]}}